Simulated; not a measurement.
{"title": "On bare bixbyite In₂O₃(111), one In atom takes 3 Cl and then 2 py", "sort": "ligand addition", "process": "A model of a step in thermal atomic layer etching. Materials and reagents are varied systematically, so this pair needn't be a known or workable etch.", "surface": "bare bixbyite In₂O₃(111). The reacting atom is one of the top In atoms, chosen for its low coordination. It starts with 5 O as neighbours.", "notation": "Each energy is that of its equation's right side less the left, so it's negative where energy is released. What isn't in square brackets is a gas. py is pyridine.", "series": [{"series": "On oxides, a metal atom takes 3 Cl and then 2 py", "what_changes": "the surface", "here": "bare bixbyite In₂O₃(111)"}, {"series": "On the (111) face of a bixbyite oxide, a metal atom takes 3 Cl and then 2 py", "what_changes": "the compound", "here": "In₂O₃"}, {"series": "On bare bixbyite In₂O₃(111), one In atom takes 3 Cl and then 2 of a neutral base", "what_changes": "the ligand", "here": "py"}, {"series": "On bare bixbyite In₂O₃(111), one In atom takes 3 Cl and then one py after another", "what_changes": "their number", "here": 2}], "method": {"slab": "The slab was cut from the bulk crystal, with 3 trilayers, of which the lowest is held. Its back is bare and relaxed. For this record DFT relaxed all but the 40 held atoms of the slab's 120 (In₄₈O₇₂), in a periodic cell of 14.32 by 14.32 Å at 120° (1.78 nm²) that is 27.5 Å high.", "dft": "Plane-wave PAW DFT in our DFT code, with a cutoff of 570 eV (around which the plane waves fade out), the Γ point alone, Gaussian smearing of 0.02 eV and a dipole correction. Each gas is one molecule in a box, at the same cutoff. Structures were converged on r²SCAN+rVV10's own forces, to 0.03 eV/Å unless a doubt says otherwise, by our optimiser, in which a learned potential only chooses the next point. Each energy is then a single point with a search for lower electronic states, magnetic ones included. The values in HSE06-D3(BJ), rev-vdW-DF2, RPBE and ωB97M-V are such single points on r²SCAN+rVV10's structures, and not those methods' own minima or saddles. RPBE has no dispersion term, so can put a state that dispersion binds, as it does a large adsorbed molecule, far too high.", "search": "Each changed surface was searched with the potential PET-MAD-S 1.6, learned from r²SCAN without spin, with D3(BJ) added, in 480 to 720 relaxations from random starts, short hot dynamics, ligands placed anew, hops of anions and hops of protons. Only forms in which every ligand is whole and bonded to the reacting atom, and no other metal atom has moved by over 1.6 Å, were counted. Those counts include a deeper search, from new starts and with more moves of anions, for the surface with 3 Cl and 1 py on its In atom and 3 H on its O atoms, the surface with 3 Cl and 2 py on its In atom and 3 H on its O atoms and the surface without its In atom and with 3 H in its place. Some of its starts had the Cl and OH where other ligands' searches had put them. The vacancy was also searched without the limit on moves, which gained 0.1 eV at most. More starts were then made from these states' forms and their relatives' (with other ligands, or more or fewer, on this slab or a like one), and most were first relaxed and ranked with a second learned potential. Such a start led DFT to the given form of [the surface with 3 Cl and 1 py on its In atom and 3 H on its O atoms]. This record's counts and times leave out that ranking, and the starts that weren't kept. Molecules' shapes and spins were searched with the learned potential OrbMol-v2. DFT relaxed the lowest one or few of each, and its own lowest is given. A lower form may exist.", "crystal": "The bulk crystal is In₂O₃ in the space group Ia-3, relaxed in r²SCAN+rVV10, with a 3×3×3 mesh of k-points."}, "known_errors": ["This sort of step hasn't been checked against measurements on surfaces.", "A search with twice the effort and another seed led DFT to a form of one of the changed surfaces over 0.1 eV lower in 11 of 46 repeated cases (by up to 1.33 eV). Those repeats were made without any deeper search. On halides, slabs with 1.5 to 2.1 times the atoms changed 12 cases' energies by 0.076 eV on average (2.1% of their mean size), and by at most 0.22. VASP, on the same structures and where it found the same total moments, changed 26 cases' energies by 0.035 eV on average (1.3% of their mean size), and by at most 0.18. A finer k-mesh changed 24 cases' energies by 0.007 eV on average (0.2% of their mean size), and by at most 0.08.", "With two or more ligands on the atom, one search alone can miss a far lower form. ", "Molecules and crystals passed our check of the changes between like cases, against measured or tabulated enthalpies, which include the vibrations that these energies lack. r²SCAN+rVV10's mean errors, with their shares of the enthalpies' mean size, were 0.17 eV (5%) for 19 sublimations of halides, 0.10 eV (9%) for 13 gaseous dimers and adducts, 0.31 eV (33%) for 9 gas reactions that each exchange two to four F for Cl (half of it from InF₃ alone) and 0.33 eV (35%) for 4 reactions that form gaseous acetylacetonates. In the first two groups its values mostly lie above the enthalpies. On r²SCAN+rVV10's structures the four shares were 4, 8, 50 and 52% in HSE06-D3(BJ); 11, 10, 39 and 46% in rev-vdW-DF2; 43, 42, 41 and 53% in RPBE; 4, 5, 35 and 24% in ωB97M-V.", "Energies are electronic ones, extrapolated to no smearing, with no zero-point, thermal or entropy terms and no spin–orbit coupling. They hold for this slab and coverage, and the slab's size wasn't varied for this case.", "These are differences between minima. No barrier was calculated, nor any decomposition of the ligands, and each gas is the one written molecule, though some would condense or form larger ones."], "values": [{"quantity": "energy to take up the last ligand", "definition": "[the surface with 3 Cl and 1 py on its In atom and 3 H on its O atoms] + pyridine → [the surface with 3 Cl and 2 py on its In atom and 3 H on its O atoms]", "eV": {"r²SCAN+rVV10": -0.47, "HSE06-D3(BJ)": -0.64, "rev-vdW-DF2": -0.56, "RPBE": -0.07, "ωB97M-V": -0.35}, "agreement": "The 4 methods with dispersion agree on the sign, and span 0.29 eV, or 62% of r²SCAN+rVV10's value. RPBE, without dispersion, has the same sign as r²SCAN+rVV10."}, {"quantity": "energy for the atom to leave with its ligands", "definition": "[the surface with 3 Cl and 2 py on its In atom and 3 H on its O atoms] → [the surface without its In atom and with 3 H in its place] + InCl₃(py)₂", "eV": {"r²SCAN+rVV10": 3.12, "HSE06-D3(BJ)": 3.26, "rev-vdW-DF2": 2.57, "RPBE": 0.39, "ωB97M-V": 3.19}, "agreement": "The 4 methods with dispersion agree on the sign, and span 0.69 eV, or 22% of r²SCAN+rVV10's value. RPBE, without dispersion, has the same sign as r²SCAN+rVV10."}, {"quantity": "energy of the whole removal from this site", "definition": "[the starting surface] + 3 HCl + 2 pyridine → [the surface without its In atom and with 3 H in its place] + InCl₃(py)₂", "eV": {"r²SCAN+rVV10": -3.7, "HSE06-D3(BJ)": -3.72, "rev-vdW-DF2": -3.39, "RPBE": -2.88, "ωB97M-V": -3.67}, "agreement": "The 4 methods with dispersion agree on the sign, and span 0.33 eV, or 9% of r²SCAN+rVV10's value. RPBE, without dispersion, has the same sign as r²SCAN+rVV10."}, {"quantity": "energy of the whole removal from the bulk crystal", "definition": "[one In atom's share of the bulk crystal] + 3 HCl + 2 pyridine → InCl₃(py)₂ + 1.5 H₂O", "eV": {"r²SCAN+rVV10": -2.47, "HSE06-D3(BJ)": -2.58, "rev-vdW-DF2": -2.46, "RPBE": -2.57, "ωB97M-V": -2.49}, "agreement": "The 4 methods with dispersion agree on the sign, and span 0.12 eV, or 5% of r²SCAN+rVV10's value. RPBE, without dispersion, has the same sign as r²SCAN+rVV10."}], "notes": ["In the search for the surface with 3 Cl and 1 py on its In atom and 3 H on its O atoms, the learned potential met a form 0.47 eV below the given one, in which a ligand was no longer bonded to the reacting atom, and which DFT didn't calculate. That form was passed over, so the state may be metastable.", "With 3 Cl and 1 py, 1 Cl lies under the surface, and no way there was calculated. So that state's energy isn't that of binding on top.", "With 3 Cl and 1 py, 2 of the surface's own O have changed site. That state's energy includes this, on which the methods can differ much.", "In the search for the surface with 3 Cl and 2 py on its In atom and 3 H on its O atoms, the learned potential met a form 0.79 eV below its own lowest, in which a ligand was no longer bonded to the reacting atom, and which DFT didn't calculate. That form was passed over, so the state may be metastable.", "With 3 Cl and 2 py, the In atom has moved 4.9 Å from its site, and is already partly removed."], "states": {"about": "All of these are r²SCAN+rVV10's, unless a key names another method. An atom's number is its place in the cell, and a bonded neighbour is any atom within about 1.3 times the sum of the covalent radii. A slab's gap and edges are those of the whole thin slab at its k-points, surface states and underside included, so they aren't the material's own. Where a molecule has no bound empty level, its LUMO is a state of its box. The dipole is the whole cell's, and is positive where its positive end is on top. Numbers differ from state to state. Positions are those of the reacting atom, its ligands and their bonded neighbours, or of the atoms around a vacancy, with the vacuum along +z.", "each": [{"state": "the starting surface", "formula": "In₄₈O₇₂", "bonded_neighbours_Å": {"In107": "O116 2.10, O78 2.13, O109 2.13, O110 2.15, O89 2.30"}, "bonds_that_tie_it_to_the_surface_Å": {"In107": [2.1, 2.13, 2.13, 2.15, 2.3]}, "bader_charges_e": {"In107": 1.91}, "gap_eV": {"r²SCAN+rVV10": 1.42, "HSE06-D3(BJ)": 2.39}, "band_edges_from_the_vacuum_eV": {"r²SCAN+rVV10": {"highest_filled": -6.51, "lowest_empty": -5.09}, "HSE06-D3(BJ)": {"highest_filled": -7.19, "lowest_empty": -4.8}}, "dipole_e_Å": 0.0, "positions_Å": "O78 5.51 3.12 10.99; O89 3.23 4.23 12.35; In107 5.17 3.21 13.09; O109 6.97 2.15 13.48; O110 5.53 5.29 13.48; O116 3.66 1.83 13.58"}, {"state": "the surface with 3 Cl and 1 py on its In atom and 3 H on its O atoms", "formula": "In₄₈C₅H₈NO₇₂Cl₃", "other_starts_relaxed_by_dft_lie_higher_by_eV": [0.83, 1.05, 1.05], "bonded_neighbours_Å": {"In107": "O116 2.07, O110 2.09, O89 2.24, N127 2.25, Cl124 2.59, Cl126 2.96", "H121": "O109 0.96", "H122": "O120 0.96", "H123": "O78 0.96"}, "bonds_that_tie_it_to_the_surface_Å": {"In107": [2.07, 2.09, 2.24]}, "ligands'_bonds_to_metal_atoms_Å": ["Cl: Cl124–In55 2.64, Cl124–In60 2.64, Cl124–In107 2.59", "Cl: Cl125–In102 2.70, Cl125–In105 2.82, Cl125–In107 3.06", "Cl: Cl126–In99 2.78, Cl126–In106 2.62, Cl126–In107 2.96", "py: N127–In107 2.25"], "rise_from_its_starting_place_Å": 0.75, "bader_charges_e": {"In107": 1.88, "Cl124": -0.69, "Cl125": -0.7, "Cl126": -0.67, "N127": -1.34, "sum over the ligands": -1.92}, "gap_eV": {"r²SCAN+rVV10": 1.45, "HSE06-D3(BJ)": 2.42}, "dipole_e_Å": 1.02}, {"state": "the surface with 3 Cl and 2 py on its In atom and 3 H on its O atoms", "formula": "In₄₈C₁₀H₁₃N₂O₇₂Cl₃", "other_starts_relaxed_by_dft_lie_higher_by_eV": [0.09, 0.1, 0.14, 0.28, 0.59, 0.59], "bonded_neighbours_Å": {"In107": "O113 2.18, N138 2.30, N126 2.30, Cl124 2.41, Cl125 2.66, Cl137 2.66", "H121": "O109 1.00", "H122": "O116 0.97", "H123": "O110 0.97"}, "bonds_that_tie_it_to_the_surface_Å": {"In107": [2.18]}, "ligands'_bonds_to_metal_atoms_Å": ["Cl: Cl124–In107 2.41", "Cl: Cl125–In96 2.52, Cl125–In107 2.66", "py: N126–In107 2.30", "Cl: Cl137–In99 2.53, Cl137–In107 2.66", "py: N138–In107 2.30"], "rise_from_its_starting_place_Å": 2.72, "bader_charges_e": {"In107": 1.81, "Cl124": -0.65, "Cl125": -0.66, "N126": -1.34, "Cl137": -0.66, "N138": -1.35, "sum over the ligands": -1.71}, "gap_eV": {"r²SCAN+rVV10": 1.5, "HSE06-D3(BJ)": 2.49}, "band_edges_from_the_vacuum_eV": {"r²SCAN+rVV10": {"highest_filled": -6.03, "lowest_empty": -4.53}, "HSE06-D3(BJ)": {"highest_filled": -6.75, "lowest_empty": -4.26}}, "dipole_e_Å": 0.48, "positions_Å": "In96 5.38 -2.80 12.70; In99 7.20 0.02 12.88; In107 5.43 -0.85 15.81; O109 6.99 2.22 13.19; O110 5.51 5.56 13.56; O113 5.25 -0.67 13.65; O116 3.45 1.73 13.82; H121 6.46 2.59 12.43; H122 4.20 2.26 13.51; H123 5.48 4.65 13.23; Cl124 6.07 -1.66 17.99; Cl125 5.36 -3.42 15.14; N126 5.27 1.29 16.64; C127 5.60 2.39 15.95; C128 5.43 3.67 16.47; C129 4.92 3.80 17.75; C130 4.60 2.66 18.47; C131 4.79 1.42 17.88; H132 6.02 2.25 14.96; H133 5.70 4.53 15.87; H134 4.77 4.78 18.19; H135 4.21 2.72 19.48; H136 4.56 0.50 18.40; Cl137 7.97 -0.28 15.27; N138 3.20 -0.95 16.40; C139 2.72 -2.11 16.87; C140 1.39 -2.26 17.22; C141 0.53 -1.18 17.09; C142 1.03 0.02 16.62; C143 2.37 0.09 16.27; H144 3.43 -2.92 16.98; H145 1.04 -3.22 17.58; H146 -0.53 -1.28 17.32; H147 0.40 0.89 16.46; H148 2.79 0.99 15.84"}, {"state": "pyridine", "formula": "C₅H₅N", "bader_charges_e": {"N1": -1.24}}, {"state": "the surface without its In atom and with 3 H in its place", "formula": "In₄₇H₃O₇₂", "other_starts_relaxed_by_dft_lie_higher_by_eV": [0.07, 0.17], "bonded_neighbours_Å": {"H120": "O108 1.00", "H121": "O109 0.97", "H122": "O115 0.96", "O108": "H120 1.00, In106 2.19, In99 2.20", "O78": "In60 2.15, In55 2.18, In63 2.21", "O89": "In102 2.10, In105 2.11, In63 2.19", "O109": "H121 0.97, In104 2.14, In102 2.18", "O115": "H122 0.96, In93 2.16, In105 2.16"}, "gap_eV": {"r²SCAN+rVV10": 1.46, "HSE06-D3(BJ)": 2.44}, "dipole_e_Å": 0.03, "positions_Å": "O78 5.58 3.09 11.04; O89 3.15 4.25 12.43; O108 6.95 2.18 13.29; O109 5.50 5.57 13.58; O115 3.37 1.67 13.91; H120 6.40 2.57 12.55; H121 5.46 4.63 13.36; H122 4.22 2.13 13.91"}, {"state": "InCl₃(py)₂", "formula": "InC₁₀H₁₀N₂Cl₃", "bonded_neighbours_Å": {"In1": "N5 2.34, N16 2.34, Cl2 2.38, Cl3 2.38, Cl4 2.39"}, "bader_charges_e": {"In1": 1.73, "Cl2": -0.66, "Cl3": -0.65, "Cl4": -0.65, "N5": -1.33, "N16": -1.33}, "homo_lumo_gap_eV": {"r²SCAN+rVV10": 4.38, "HSE06-D3(BJ)": 5.4}, "positions_Å": "In1 8.57 10.84 11.37; Cl2 9.48 9.23 9.86; Cl3 6.20 10.91 11.56; Cl4 9.98 12.29 12.64; N5 8.43 12.41 9.65; C6 7.99 12.00 8.46; C7 7.76 12.87 7.41; C8 7.99 14.23 7.61; C9 8.45 14.65 8.85; C10 8.65 13.71 9.85; H11 7.83 10.93 8.36; H12 7.40 12.50 6.46; H13 7.82 14.94 6.82; H14 8.64 15.70 9.05; H15 9.01 13.99 10.83; N16 8.69 9.22 13.06; C17 7.74 8.28 13.13; C18 7.82 7.22 14.01; C19 8.92 7.12 14.85; C20 9.91 8.09 14.77; C21 9.76 9.13 13.86; H22 6.90 8.42 12.46; H23 7.02 6.48 14.04; H24 9.01 6.30 15.55; H25 10.79 8.05 15.40; H26 10.50 9.91 13.76"}, {"state": "HCl", "formula": "HCl", "bonded_neighbours_Å": {"H1": "Cl2 1.28"}, "bader_charges_e": {"H1": 0.29, "Cl2": -0.29}}, {"state": "H₂O", "formula": "H₂O", "bonded_neighbours_Å": {"H1": "O2 0.96"}, "bader_charges_e": {"H1": 0.57, "O2": -1.14}}]}, "run_times": ["r²SCAN+rVV10 relaxation in our DFT code, with the learned potential PET-MAD choosing the steps, 22 runs (120 to 148 atoms): 43 to 262 s each on 16 vCPUs (AMD EPYC, AMD EPYC 9755, Intel Xeon).", "r²SCAN+rVV10 single point in our DFT code, with a search for lower electronic states, 22 runs (120 to 148 atoms): 70 to 420 s each on 16 vCPUs (AMD EPYC, AMD EPYC 9755, Intel Xeon, Intel Xeon 6975P-C).", "search for low forms with the learned potential PET-MAD and D3(BJ), 23 runs (122 to 150 atoms): 722 to 8,213 s each on 16 vCPUs (AMD EPYC, Intel Xeon).", "search for low forms with the learned potential PET-MAD and D3(BJ), 2 runs (120 to 122 atoms): 1,525 to 2,192 s each on 32 vCPUs (AMD EPYC).", "rev-vdW-DF2 single point in our DFT code, with a search for lower electronic states, 5 runs (120 to 148 atoms): 56 to 165 s each on 16 vCPUs (AMD EPYC, AMD EPYC 9755).", "RPBE single point in our DFT code, with a search for lower electronic states, 5 runs (120 to 148 atoms): 35 to 98 s each on 16 vCPUs (AMD EPYC, AMD EPYC 9755).", "HSE06-D3(BJ) single point in our DFT code, with a search for lower electronic states, 4 runs (120 to 148 atoms): 15 to 22 s each on one H100.", "ωB97M-V single point in our DFT code, with a search for lower electronic states, 2 runs (120 to 122 atoms): 31 to 50 s each on one H200.", "ωB97M-V single point in our DFT code, with a search for lower electronic states, 3 runs (122 to 148 atoms): 39 to 43 s each on one H100.", "search for a molecule's low forms with the learned potential OrbMol-v2, 4 runs (2 to 26 atoms): 8 to 134 s each on 8 vCPUs (AMD EPYC, Intel Xeon).", "r²SCAN+rVV10 relaxation of a molecule in our DFT code, with the learned potential OrbMol-v2 choosing the steps, 4 runs (2 to 26 atoms): 13 to 208 s each on 16 vCPUs (AMD EPYC).", "r²SCAN+rVV10 single point of a molecule in our DFT code, with a search for lower electronic states, 3 runs (2 to 11 atoms): 32 to 74 s each on 8 vCPUs (AMD EPYC).", "rev-vdW-DF2 single point of a molecule in our DFT code, with a search for lower electronic states, 3 runs (2 to 11 atoms): 18 to 30 s each on 8 vCPUs (AMD EPYC).", "RPBE single point of a molecule in our DFT code, with a search for lower electronic states, 3 runs (2 to 11 atoms): 9 to 16 s each on 8 vCPUs (AMD EPYC).", "HSE06-D3(BJ) single point of a molecule in our DFT code, with a search for lower electronic states, 3 runs (2 to 11 atoms): 17 to 37 s each on 8 vCPUs (AMD EPYC).", "ωB97M-V single point of a molecule in our DFT code, with a search for lower electronic states, 3 runs (2 to 11 atoms): 60 to 92 s each on 8 vCPUs (AMD EPYC).", "HSE06-D3(BJ) single point in our DFT code, with a search for lower electronic states (122 atoms): 17 s on one H200.", "r²SCAN+rVV10 single point of a molecule in our DFT code, with a search for lower electronic states (26 atoms): 125 s on 16 vCPUs (AMD EPYC).", "rev-vdW-DF2 single point of a molecule in our DFT code, with a search for lower electronic states (26 atoms): 50 s on 16 vCPUs (AMD EPYC).", "RPBE single point of a molecule in our DFT code, with a search for lower electronic states (26 atoms): 42 s on 16 vCPUs (AMD EPYC).", "HSE06-D3(BJ) single point of a molecule in our DFT code, with a search for lower electronic states (26 atoms): 18 s on one H200.", "ωB97M-V single point of a molecule in our DFT code, with a search for lower electronic states (26 atoms): 33 s on one H200.", "r²SCAN+rVV10 single point of the bulk crystal in our DFT code, with a search for lower electronic states (40 atoms): 20 s on 16 vCPUs (AMD EPYC).", "rev-vdW-DF2 single point of the bulk crystal in our DFT code, with a search for lower electronic states (40 atoms): 20 s on 16 vCPUs (Intel Xeon).", "RPBE single point of the bulk crystal in our DFT code, with a search for lower electronic states (40 atoms): 14 s on 16 vCPUs (Intel Xeon).", "HSE06-D3(BJ) single point of the bulk crystal in our DFT code, with a search for lower electronic states (40 atoms): 23 s on one H100.", "ωB97M-V single point of the bulk crystal in our DFT code, with a search for lower electronic states (40 atoms): 45 s on one H200."]}